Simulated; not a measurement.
{"formula": "Ca2GaMoO6", "space_group": "P2_1/c", "property": "band gap", "method": {"name": "HSE06, without phonons or spin–orbit coupling", "program": "dft", "known_error": "In our one test on a magnet of a 4d or 5d metal HSE06's gap was about 2 eV wider than the measured one, and in 44 magnetic insulators of 3d metals it missed by 0.7 eV on average."}, "notes": ["Those differ slightly, which adds to the error of any difference between the runs, and can by itself fail a check.", "The least direct gap is taken within one spin.", "HSE06's band edges were sought on its k-mesh, at points where the ground state's bands lie at or near their edges, and where its own levels pointed to a narrower gap. So a place that symmetry doesn't fix is usually taken from those bands, and is only rough.", "An atomic sphere holds only a third to three quarters of a 4d or 5d ion's spin.", "Coordinates of k are in the reciprocal axes of the conventional cell.", "The remaining notes are on the crystal's structure and ground state.", "The gap in r²SCAN+U may be too narrow, but a U on Mo or W can also open a gap in a crystal that is really a metal.", "r²SCAN+U can choose the wrong magnetic order, or give one to a crystal that really has none.", "A U can give moments to a compound with one d electron that really has none, as it does the metal SrVO₃, and VO₂, whose ions really pair."], "caution": "Some of these results are doubtful; see the notes after them.", "values": {"band_gap_eV": 1.71, "gap_type": "indirect", "valence_top_at": "near k = (0.43, 0.03, −0.64)", "conduction_bottom_at": "Γ", "least_direct_gap_eV": 1.81, "least_direct_gap_at": "near k = (0.26, 0, −0.49)", "sizes_of_the_largest_moments_within_atomic_spheres_μB": {"Mo": 0.51}}, "structure": {"cell": {"a": 5.38, "b": 5.474, "c": 9.424, "beta": 125.3}, "sites": [["Ca", "4e", 0.2562, 0.0472, 0.7467], ["Ga", "2a", 0, 0, 0], ["Mo", "2d", 0.5, 0, 0.5], ["O", "4e", 0.1617, 0.0236, 0.2466], ["O", "4e", 0.2493, 0.7101, 0.0469], ["O", "4e", 0.3453, 0.2156, 0.0412]], "relaxed_in": "r²SCAN+U (U = 2.7 eV on Mo)", "starting_structure": "a calculated one from the Alexandria database"}, "ground_state": {"method": "r²SCAN+U", "program": "dft", "energy_above_hull_meV_per_atom": 26, "band_gap_eV": 1.24, "magnetic_order": "ferromagnetic"}, "notes_on_the_results": {"notes": ["Both edges belong to the majority spin.", "HSE06 can hold up moments and open a false gap in a compound of a 4d or 5d metal that is really a metal, as many ruthenates and molybdates are."]}, "run_times": {"this_property": ["HSE06 single point with band energies (20 atoms, 36 k-points, bands at 10 k-points, spin-polarised): 1.9 min on 16 vCPUs (AMD EPYC).", "PBEsol+U single point, 2 runs (20 atoms, 12 k-points, spin-polarised): 11 to 12 s each on 4 vCPUs (AMD EPYC).", "PBEsol+U search for the lowest filling of the orbitals (20 atoms, 12 k-points, spin-polarised, light settings): 2.1 min on 4 vCPUs (AMD EPYC).", "HSE06 single point with band energies (20 atoms, 36 k-points, bands at 10 k-points, spin-polarised): 8.2 min on 16 vCPUs (AMD EPYC).", "Together these used 2.8 vCPU-hours."]}}